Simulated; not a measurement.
{"material": "amorphous Al₅₃Y₄₇ oxynitride with 39% N", "nominal_atomic_percent": {"Al": 23.5, "N": 21.71, "O": 33.95, "Y": 20.84}, "how_its_cells_were_made": "The learned potential PET-MAD-S 1.6 cooled 6 melts of about 97 atoms (starting temperature 3400 to 4200 K) at 74 to 93 K/ps, with its pressure corrected to DFT's, to 45% of their starting temperature, and then to 300 K in a few ps. VASP, in r²SCAN+rVV10 without spin, then relaxed each glass's atoms and volume at 0 K. Springs kept the hot anions from pairing. So fast a quench leaves more disorder than a real glass has, and the composition may really crystallise or unmix.", "cell": "Number 1 of 6. One cell's values scatter about the glass's.", "atoms_in_the_cell": {"Al": 23, "N": 21, "O": 33, "Y": 20}, "structure": {"method": "A learned potential's quench, last relaxed in r²SCAN+rVV10 by our DFT code.", "cubic_cell_side_angstrom": 10.797, "positions_angstrom": {"Al": [[1.33, 1.88, 8.96], [2.7, 0.12, 3.54], [7.6, 6.31, 4.74], [3.79, 4.1, 0.67], [5.41, 3.29, 2.51], [8.69, 10.23, 8.02], [3.46, 0.66, 7.9], [8.12, 7.77, 2.72], [10.25, 5.38, 3.63], [6.47, 3.55, 4.86], [8.7, 9.9, 4.59], [8.71, 2.24, 6.92], [4.59, 5.82, 5.81], [6.31, 0.04, 9.59], [1.61, 2.52, 3.07], [3.43, 2.83, 5.19], [6.2, 2.94, 10.28], [4.02, 8.9, 4.36], [10.42, 6.87, 1.05], [3.75, 6.62, 9.39], [2.02, 8.21, 0.65], [5.7, 2.07, 7.4], [0.79, 4.16, 1.41]], "N": [[4.45, 10.3, 3.03], [7.28, 3.48, 3.1], [9.29, 6.31, 2.34], [4.93, 2.71, 4.13], [4.02, 1.98, 6.7], [7.16, 9.57, 8.73], [10.22, 10.52, 3.69], [2.48, 3.63, 1.9], [7.02, 2.27, 6.16], [4.05, 6.55, 7.5], [0.33, 8.52, 1.34], [8.59, 8.04, 4.54], [7.55, 8.81, 1.32], [2.14, 1.64, 4.56], [3.11, 4.64, 5.59], [0.02, 3.65, 3.08], [5.01, 2.64, 0.81], [9.19, 3.77, 7.85], [6.36, 5.26, 5.68], [3.27, 4.95, 9.96], [2.21, 9.38, 4.46]], "O": [[3.38, 9.66, 8.03], [1.09, 5.88, 1.21], [0.73, 8.78, 6.67], [5.14, 7.55, 10.01], [4.88, 4.98, 1.94], [9.98, 2.1, 5.67], [5.69, 3.37, 8.62], [7.88, 6.95, 7.92], [2.11, 7.46, 9.75], [9.04, 10.04, 6.31], [0.49, 6.13, 7.32], [5.15, 9.38, 5.66], [8.94, 1.12, 8.24], [0.05, 3.73, 10.71], [9.82, 9.07, 8.77], [3.04, 1.69, 9.43], [2.29, 9.87, 0.08], [1.83, 0.91, 2.12], [9.84, 6.57, 10.24], [5.3, 0.62, 8.33], [1.54, 0.66, 7.67], [7.47, 4.16, 10.44], [5.37, 10.4, 0.23], [7.14, 1.43, 10.29], [0.26, 1.03, 10.04], [1.3, 3.46, 8.16], [0.91, 6.34, 4.24], [9.2, 5.39, 5.1], [3.23, 7.58, 1.77], [9.07, 1.29, 1.4], [7.5, 0.23, 3.85], [3.98, 7.1, 4.61], [6.76, 6.69, 3.15]], "Y": [[7.34, 4.89, 7.92], [0.06, 10.75, 1.22], [1.28, 9.48, 8.81], [0.04, 4.14, 6.4], [0.63, 0.19, 5.68], [5.19, 8.42, 1.23], [2.92, 5.75, 3.03], [2.11, 7.16, 6.16], [7.13, 0.22, 1.63], [7.42, 5.12, 1.67], [5.29, 8.64, 7.73], [9.13, 2.07, 3.54], [8.16, 7.98, 9.89], [3.47, 3.97, 7.94], [9.62, 7.67, 6.77], [0.8, 5.43, 9.47], [3.53, 0.83, 0.62], [0.35, 8.46, 3.58], [5.59, 0.6, 4.83], [9.22, 2.46, 10.02]]}}, "density": {"method": "The volume that VASP's r²SCAN+rVV10 gave after the learned potential's quench.", "known_error": "It was 4% from the measured density (root mean square) in 45 oxide glasses and dense films.", "g_per_cm3": 4.25}, "thermal_conductivity": {"method": "Calculated by the harmonic theory of Allen and Feldman, in r²SCAN+rVV10 without spin, by our plane-wave PAW DFT code. That relaxed the cell's atoms again at its volume, to 0.003 eV/Å, and found its force constants by perturbation theory, at 500 eV and Γ. They were interpolated to 4×4×4 wavevectors, with the long-ranged forces of the Born charges. A mode's diffusivity sums its couplings to the others by the heat flux, and we gave that sum's delta function a Gaussian's standard deviation of 1.3 meV, which is four spacings of the lower half of the modes. The modes have Bose–Einstein statistics, and the structure is frozen at every temperature. Anharmonicity, the long free paths of sound waves, any electrons' heat and a film's interfaces are left out.", "known_error": "It usually reads low, and it failed its check on films. For about 55 bulk oxide glasses at room temperature, it gave a median 0.8 of the measured value, and 0.65 to 1.1 for eight in ten. About a quarter of those were measured as diffusivities, which we multiplied by our own heat capacities. For 19 oxide and nitride films the median was 0.8 too, but that range was 0.5 to 1.6, and it predicted the changes between one laboratory's films no better than assuming none. In–Zn and In–Ga–Zn oxides read 0.45 to 0.75, and no oxide of Hf or Zr could be checked. Other temperatures are nearly unchecked, and the cold values can be much lower still, as Si₃N₄'s was at 100 K.", "at_300_k_w_per_m_k": 0.92, "along_x_y_and_z_at_300_k_w_per_m_k": [0.888, 0.939, 0.935], "by_temperature_w_per_m_k": {"100 K": 0.424, "150 K": 0.61, "200 K": 0.748, "250 K": 0.848, "300 K": 0.92, "400 K": 1.01, "500 K": 1.06, "600 K": 1.09}}, "dielectric_response": {"method": "Perturbation theory in r²SCAN+rVV10 by our DFT code, on a shifted 2×2×2 mesh, with the ions' part from the harmonic modes at Γ. One soft mode can dominate that part in a cell.", "known_error": "These weren't themselves checked against measurements. In 356 oxide cells both constants were a median 2% above those of a method in VASP, whose static constant erred by about 25% against measured oxides. That one was 1.6 to 1.8 times too high for five of nine films with much La or Zr, and only 0.4 to 0.6 of the four highest measured constants, those of Nb₂O₅, SrTa₂O₆, LaLuO₃ and a bismuth borate.", "electronic_dielectric_constant": 4.2, "static_dielectric_constant": 15.8, "mean_born_charges_e": {"Al": 2.51, "N": -2.62, "O": -2.31, "Y": 3.68}}, "run_times": ["r²SCAN+rVV10 relaxation, perturbation theory with a field and Allen–Feldman sums in our DFT code (97 atoms): 399 s on 16 vCPUs (AMD EPYC)."]}